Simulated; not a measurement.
{"material": "amorphous Hf₄₀Sc₃₄Zr₂₆ oxynitride with 29% N", "family": "amorphous high-κ oxides", "design": {"base": "Zr", "second": "Sc", "second_percent": 34, "third": "Hf", "third_percent": 40, "fourth": null, "fourth_percent": 0, "nitrogen": 29}, "nominal_atomic_percent": {"Hf": 15.39, "N": 17.84, "O": 43.67, "Sc": 13.09, "Zr": 10.01}, "method": "One cell of this glass, which learned potentials quenched from the melt and DFT then relaxed. One cell's values scatter about the glass's. Springs kept the hot anions from pairing. So fast a quench leaves more disorder than a real glass has, and the composition may really crystallise or unmix. VASP then calculated the cells in r²SCAN+rVV10 at one k-point, without spin. A cell counts as relaxed if no force is over 0.15 eV/Å. A learned potential proposes how the ions follow a strain or a field, and directions in which it slides are pinned. That can leave one cell's modulus a fifth too high. The moduli are Voigt's averages, an upper bound. Neighbours are counted within 1.32 times the cation's usual distance to its three nearest anions, and their means are over the cations. The mean bond length averages each kind of bond's median. The formation energy is from the elements' crystals and molecules, whose runs had their own cutoff and k-meshes, with no correction. The electrons' responses are plain r²SCAN's. The spectrum is of independent electrons on a finer mesh, with the empty bands raised by HSE06's shift. Tauc's line is fitted where α is 30,000 to 200,000 per cm, and no gap is given where it ends well below the cells' lowest transitions. The index is at 633 nm, from ε∞ in a finite field, with that spectrum's dispersion.", "check_against_measurements": {"summary": "Against measurements on dense films and bulk glasses of oxides and oxynitrides, this method's mean error, and its root-mean-square error in a change, were: density 1% low and 5% (45 cases); Young's modulus 18% low and 21% (29 cases); index 1% high and 3% (34 cases); dielectric constant κ 3% low and 37% (76 cases); Tauc gap 13% low and 23% (31 cases, and 1 with no value). Over amorphous materials of all sorts, they were 1% high and 2% for 50 bond lengths, and 1% high and 13% for 53 coordination numbers. No formation energy or thermal conductivity was compared.", "properties": {"density": {"bar": "met", "least_change_taken_as_resolved": "12%"}, "Young's modulus": {"bar": "missed, with an error in a change of 21% (23% among films), against a bar of 11% and 64% for predicting no change", "least_change_taken_as_resolved": "26%"}, "refractive index": {"bar": "missed, with an error in a change of 4.1% among films, against a bar of 3.5% and 19% for predicting no change", "least_change_taken_as_resolved": "7%"}, "dielectric constant κ": {"bar": "missed, with an error in a change of 37% (45% among films), against a bar of 15% and 90% for predicting no change", "least_change_taken_as_resolved": "57%"}, "Tauc gap": {"bar": "missed, with an error in a change of 23%, against a bar of 9% and 39% for predicting no change", "least_change_taken_as_resolved": "26%"}, "mean bond length": {"bar": "missed, with an error in a change of 2.7% among films, against a bar of 2% and 22% for predicting no change", "least_change_taken_as_resolved": "4%"}, "mean coordination number": {"bar": "missed, with an error in a change of 13% (15% among films), against a bar of 10% and 69% for predicting no change", "least_change_taken_as_resolved": "17%"}}}, "atoms_in_the_cell": {"Hf": 15, "N": 18, "O": 44, "Sc": 14, "Zr": 10}, "density_g_per_cm3": 6.886, "youngs_modulus_gpa": 178.04, "mean_coordination": 6.231, "mean_bond_length_angstrom": 2.146, "formation_energy_ev_per_atom": -3.153, "bulk_modulus_gpa": 161.464, "shear_modulus_gpa": 67.633, "failures": [], "structure_from_the_learned_potential": {"cubic_cell_side_angstrom": 10.8, "positions_angstrom": {"Hf": [[8.179, 2.463, 9.375], [1.863, 2.922, 10.256], [9.144, 3.915, 4.319], [6.947, 10.495, 9.198], [0.807, 9.261, 6.025], [3.84, 0.364, 4.011], [9.981, 2.199, 1.475], [0.053, 0.567, 8.949], [6.953, 9.037, 6.041], [4.513, 8.258, 9.71], [7.199, 5.794, 8.15], [5.035, 2.602, 9.911], [3.344, 0.249, 8.525], [1.524, 6.243, 7.647], [10.045, 5.17, 10.35]], "N": [[10.337, 10.177, 7.314], [6.47, 1.281, 10.458], [0.591, 1.192, 0.156], [3.59, 7.325, 0.622], [1.817, 1.673, 8.396], [3.541, 1.46, 10.643], [10.453, 8.619, 4.2], [10.14, 5.702, 3.625], [8.682, 3.323, 0.316], [1.236, 9.023, 1.585], [5.195, 1.628, 3.007], [2.159, 1.146, 2.897], [9.013, 8.473, 1.573], [0.055, 7.455, 6.748], [1.781, 4.541, 6.488], [9.754, 2.049, 8.098], [4.045, 9.994, 2.102], [5.278, 10.157, 5.276]], "O": [[4.591, 1.943, 7.921], [7.256, 1.212, 7.798], [0.805, 4.33, 9.056], [2.899, 4.289, 1.211], [8.168, 2.645, 2.803], [4.334, 7.303, 4.117], [0.64, 6.322, 0.817], [8.131, 10.589, 5.077], [7.158, 10.605, 2.491], [0.132, 6.772, 9.224], [9.264, 4.93, 6.065], [2.879, 9.662, 9.988], [8.239, 7.081, 9.537], [6.559, 3.683, 8.803], [5.579, 7.578, 6.448], [6.147, 6.074, 1.206], [5.515, 6.49, 9.364], [2.584, 7.125, 6.144], [0.095, 9.279, 9.764], [2.809, 7.234, 8.902], [4.645, 4.661, 4.041], [8.885, 0.269, 10.002], [2.26, 3.915, 3.732], [8.117, 7.097, 6.915], [6.187, 9.158, 10.74], [7.653, 7.891, 4.49], [7.685, 2.47, 5.456], [2.5, 9.434, 4.398], [6.24, 4.879, 6.511], [1.906, 6.559, 3.163], [10.351, 2.681, 5.577], [7.416, 4.999, 3.673], [5.416, 3.699, 0.971], [0.368, 0.381, 5.086], [0.383, 3.778, 0.689], [3.131, 1.833, 5.441], [3.608, 4.111, 9.501], [5.081, 9.816, 8.435], [10.698, 3.114, 3.104], [7.828, 9.378, 7.815], [2.601, 9.792, 7.075], [8.891, 4.619, 8.679], [9.866, 0.281, 2.407], [8.757, 5.794, 1.072]], "Sc": [[1.067, 4.759, 2.356], [10.016, 9.998, 0.651], [9.58, 8.206, 8.276], [7.557, 7.427, 0.548], [2.816, 5.643, 4.746], [10.464, 3.828, 7.313], [2.41, 0.147, 0.975], [7.048, 1.28, 3.913], [6.036, 6.028, 4.787], [0.789, 10.315, 3.299], [8.577, 9.446, 3.354], [2.885, 2.956, 7.133], [1.309, 2.25, 4.488], [6.304, 2.81, 6.895]], "Zr": [[3.967, 3.298, 2.729], [7.375, 4.401, 1.676], [9.401, 0.967, 6.272], [10.594, 7.381, 2.443], [4.409, 5.472, 0.179], [5.639, 0.221, 1.343], [9.491, 6.867, 5.298], [3.969, 8.63, 5.838], [3.206, 8.125, 2.529], [1.49, 7.887, 10.471]]}}, "structure_relaxed_by_dft": {"cubic_cell_side_angstrom": 10.766, "positions_angstrom": {"Hf": [[8.258, 2.487, 9.343], [1.89, 2.995, 10.381], [9.123, 3.89, 4.297], [6.955, 10.513, 9.242], [0.738, 9.25, 5.953], [3.785, 0.28, 3.988], [9.92, 2.22, 1.477], [0.35, 0.507, 8.921], [6.882, 9.023, 6.132], [4.38, 8.427, 9.634], [7.153, 5.801, 8.145], [5.004, 2.573, 9.876], [3.655, 0.361, 7.312], [1.556, 6.13, 7.612], [9.847, 5.265, 10.371]], "N": [[10.286, 10.104, 7.327], [6.449, 1.322, 10.449], [0.64, 1.214, 0.18], [3.553, 7.332, 0.607], [2.158, 1.484, 8.474], [3.625, 1.803, 0.469], [10.333, 8.603, 4.172], [10.105, 5.681, 3.605], [8.622, 3.407, 0.329], [1.178, 8.986, 1.609], [5.166, 1.607, 3.108], [2.165, 1.132, 2.993], [8.902, 8.5, 1.559], [0.158, 7.383, 6.668], [1.683, 4.37, 6.303], [9.936, 2.012, 8.151], [4.042, 9.944, 2.14], [5.026, 10.174, 5.633]], "O": [[4.701, 2.16, 7.747], [7.381, 1.265, 7.765], [1.088, 4.242, 8.851], [2.797, 4.397, 1.062], [8.139, 2.657, 2.765], [4.391, 7.286, 3.997], [0.56, 6.324, 0.815], [7.979, 10.571, 5.13], [7.099, 10.608, 2.513], [0.169, 6.676, 9.153], [9.195, 4.917, 6.033], [2.809, 9.589, 10.087], [8.339, 6.896, 9.585], [6.581, 3.73, 8.834], [5.58, 7.519, 6.444], [6.088, 6.133, 1.242], [5.551, 6.57, 9.326], [2.895, 6.696, 6.227], [0.061, 9.221, 9.742], [2.81, 7.184, 8.88], [4.637, 4.597, 3.89], [8.859, 0.353, 10.038], [2.275, 3.763, 3.592], [8.154, 7.113, 6.961], [6.152, 9.162, 10.671], [7.576, 7.896, 4.537], [7.678, 2.522, 5.415], [2.436, 9.306, 4.347], [6.257, 4.92, 6.488], [1.914, 6.475, 3.176], [10.261, 2.64, 5.579], [7.414, 4.993, 3.664], [5.416, 3.767, 0.87], [0.3, 0.38, 5.072], [0.31, 3.816, 0.645], [3.03, 1.506, 5.687], [3.628, 4.089, 9.359], [5.031, 10.034, 8.46], [10.67, 3.088, 3.104], [7.784, 9.322, 7.892], [2.539, 9.464, 6.983], [8.929, 4.538, 8.621], [9.8, 0.313, 2.385], [8.688, 5.851, 1.159]], "Sc": [[1.01, 4.771, 2.352], [9.932, 10.008, 0.633], [9.612, 8.142, 8.245], [7.435, 7.463, 0.522], [2.862, 5.399, 4.655], [10.438, 3.816, 7.253], [2.431, 0.142, 0.924], [7.052, 1.344, 3.894], [5.979, 5.945, 4.679], [0.736, 10.334, 3.27], [8.465, 9.42, 3.389], [2.814, 3.216, 7.546], [1.326, 2.269, 4.651], [6.366, 2.933, 6.875]], "Zr": [[3.839, 3.085, 2.432], [7.286, 4.417, 1.684], [9.312, 0.956, 6.385], [10.463, 7.379, 2.404], [4.42, 5.559, 0.097], [5.572, 0.303, 1.375], [9.45, 6.834, 5.285], [3.905, 8.351, 5.704], [3.119, 8.072, 2.489], [1.479, 7.854, 10.422]]}}, "run_times": ["melt and quench on the learned potential PET-MAD-S 1.6 (with VASP's single points, to correct its pressure), 6 runs (99 to 101 atoms): 5,315 to 9,520 s each on 4 vCPUs (AMD EPYC).", "r²SCAN+rVV10 relaxation in VASP, 6 runs (99 to 101 atoms): 448 to 2,794 s each on 16 vCPUs (AMD EPYC).", "r²SCAN response to a field in VASP, 4 runs (99 to 101 atoms): 2,575 to 3,652 s each on 16 vCPUs (AMD EPYC).", "r²SCAN+rVV10 force constants in VASP, 4 runs (99 to 101 atoms): 608 to 1,091 s each on 16 vCPUs (AMD EPYC).", "r²SCAN+rVV10 elastic constants in VASP, 6 runs (99 to 101 atoms): 1,417 to 2,772 s each on 16 vCPUs (AMD EPYC).", "HSE06 levels in VASP, 4 runs (99 to 101 atoms): 332 to 543 s each on 16 vCPUs (AMD EPYC).", "r²SCAN optical spectrum in VASP, 4 runs (99 to 101 atoms): 986 to 1,658 s each on 16 vCPUs (AMD EPYC)."]}